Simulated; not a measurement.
{"formula": "LaIr3B2", "space_group": "P6/mmm", "property": "Mössbauer parameters", "of": {"nucleus": "193Ir"}, "method": {"name": "r²SCAN", "program": "dft", "known_error": "These runs use's own PAW data, which differ from the ground state's."}, "notes": ["Spin–orbit coupling is left out, which can move the gradients at and beside Ir. In our tests it moved some heavy elements' by next to nothing, and Bi's in Bi₂Se₃ by over half."], "structure": {"cell": {"a": 5.567, "c": 3.104}, "sites": [["La", "1a", 0, 0, 0], ["Ir", "3g", 0.5, 0, 0.5], ["B", "2c", "1/3", "2/3", 0]], "relaxed_in": "r²SCAN", "starting_structure": "a measured one from the Crystallography Open Database"}, "values": {"sites": {"Ir": {"isomer_shift_mm_per_s": 0.03, "quadrupole_splitting_mm_per_s": 1.6, "Vzz_1e21_V_per_m2": 9.44, "asymmetry": 0.78, "Vzz_axis": "along c"}}}, "ground_state": {"method": "r²SCAN", "program": "dft", "energy_above_hull_meV_per_atom": 41, "magnetic_order": "none"}, "notes_on_the_results": {"notes": ["The parameters are for atoms at rest. Velocities are for the γ ray of 73 keV. The splitting has the sign of eQVzz, for the ground level's tabulated quadrupole moment Q of +751 mb (Stone, IAEA, INDC(NDS)-0833, 2021).", "By Löwdin's projections in the DFT code, Ir's d orbitals hold 7.84 electrons, and dxy + dx²−y² − (dxz + dyz)/2 − dz² is +0.07, with z along the axis of Vzz. These counts move charge from anions to cations, so they compare only between sites with like neighbours, and to about 0.03 electron. A positive imbalance makes Vzz more positive, but uneven p orbitals, which aren't counted, often outweigh it.", "The isomer shift is against Ir metal, from the density at the nucleus by a straight line that is fitted to the measured shifts of 7 sites. So few sites make the known error itself unsure, and five of them are complex ions, which we calculated in salts of our own choice."]}, "run_times": {"this_property": ["r²SCAN single point with electric field gradients (6 atoms, 5,850 k-points): 65 s on 4 vCPUs (Intel Xeon).", "r²SCAN single point with electric field gradients on a coarser k-mesh as a check (6 atoms, 2,880 k-points): 29 s on 4 vCPUs (Intel Xeon).", "r²SCAN single point (6 atoms, 1,296 k-points): 11 s on 4 vCPUs (AMD EPYC).", "Together these used 7.0 vCPU-minutes."]}}